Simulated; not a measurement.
{"formula": "GdH3", "space_group": "P-3c1", "property": "surface energy and band edges", "of": {"face": "(0 0 0 1)", "termination": "3 H, with H at 0.65 Å beneath it as cut"}, "method": {"name": "r²SCAN on a slab, with HSE06 for the band edges that are marked so", "program": "dft", "known_error": "Magnets with a gap are untested, and on ten faces of other crystals ionisation energies were on average 0.8 eV too low in r²SCAN and 0.4 eV off in HSE06, and up to 1.7 and 1.1 too low."}, "notes": ["Those differ slightly, which adds to the error of any difference between the runs, and can by itself fail a check.", "The slab was started in the crystal's magnetic order, and no other was tried at the face.", "The moments are sizes, for each element's outermost atoms, however deep those lie. Each is within a sphere whose radius is about 0.4 of its atom's shortest bond, so a change in that bond at the face changes the value by that alone.", "The cut breaks 16.7 Gd–H (2.29 Å) bonds per nm², for the two new faces together.", "The slab's atoms weren't shaken in DFT, so any distortion that orders the orbitals at the face may have been missed. In our tests with a U on six faces whose ions have a choice of orbitals, shaking lowered two surface energies, by 12 and 23%.", "The slab is bare and stoichiometric. A learned potential (PET-OMat, with Tb for Gd) chose its cut and starting positions, from which r²SCAN relaxed it, with its middle held. A reconstruction may have been missed.", "The remaining notes are on the crystal's structure and ground state.", "r²SCAN can choose the wrong magnetic order, or give one to a crystal that really has none."], "caution": "The crystal's structure or ground state is in some doubt; see the notes after the results.", "structure": {"cell": {"a": 6.432, "c": 6.694}, "sites": [["Gd", "6f", 0.3366, 0, 0.25], ["H", "2a", 0, 0, 0.25], ["H", "4d", "1/3", "2/3", 0.1893], ["H", "12g", 0.0278, 0.3498, 0.908]], "relaxed_in": "r²SCAN", "starting_structure": "a measured one from the Crystallography Open Database", "slab": {"atoms": 72, "thickness_A": 20.1, "surface_cell": {"a": 6.43, "b": 6.43, "gamma": 120.0}}}, "values": {"surface_energy_J_per_m2": 0.6, "ionisation_energy_eV": 4.71, "electron_affinity_eV": 4.41, "ionisation_energy_hse06_eV": 4.77, "electron_affinity_hse06_eV": 4.29, "gap_at_face_eV": 0.3, "tensile_surface_stress_averaged_over_directions_N_per_m": 1.2, "outer_atoms_move_out_from_slab_middle_A": {"H": 0.0}, "moment_within_spheres_of_topmost_atoms_μB": {"Gd": 6.83}, "their_moment_within_spheres_in_the_crystal_μB": {"Gd": 6.82}}, "ground_state": {"method": "r²SCAN", "program": "dft", "energy_above_hull_meV_per_atom": 0, "magnetic_order": "antiferromagnetic", "kind_of_order_is_decided_in_this_method": false}, "notes_on_the_results": {"notes": ["The remaining notes are on the crystal's structure and ground state.", "The magnetic order is undecided, since the lowest states are too close to rank with confidence.", "In r²SCAN, a gap as narrow as this crystal's is often half the real one, or less."]}, "run_times": {"this_property": ["The learned potential PET-OMat, first guess at the structure, which DFT may not use (24 atoms): 8 s on 4 vCPUs (AMD EPYC).", "The learned potential PET-OMat, screening and relaxations of candidate slabs, 4 runs: from 1.7 min (at most 96 atoms, 1 face) to 5.6 min (at most 96 atoms, 10 faces) on 16 vCPUs (AMD EPYC), summing to 13 min.", "r²SCAN relaxation in a fixed cell, 6 runs (spin-polarised, cell with vacuum): from 31 s (48 atoms, 16 k-points, 4 steps) to 3.3 min (120 atoms, 12 k-points, 4 steps) on 16 vCPUs (AMD EPYC), summing to 8.0 min.", "r²SCAN single point, 12 runs (spin-polarised): from 10 s (24 atoms, 150 k-points) to 3.1 min (120 atoms, 20 k-points, cell with vacuum) on 16 vCPUs (AMD EPYC), summing to 9.3 min.", "r²SCAN single point with band energies, 4 runs (spin-polarised): from 11 s (24 atoms, 5×5×5 k-mesh, bands at 1 k-point) to 5.3 min (120 atoms, 20 k-points, bands at 17 k-points, cell with vacuum) on 16 vCPUs (AMD EPYC), summing to 8.1 min.", "r²SCAN single point with band energies (24 atoms, 36 k-points, bands at 1 k-point, spin-polarised): 17 s on 4 vCPUs (AMD EPYC).", "HSE06 single point (24 atoms, 36 k-points, spin-polarised): 30 s on 16 vCPUs (AMD EPYC).", "PBEsol+U single point, 2 runs (24 atoms, 18 k-points, spin-polarised): 10 to 11 s each on 4 vCPUs (AMD EPYC).", "PBEsol+U search for the lowest filling of the orbitals (24 atoms, 18 k-points, spin-polarised, light settings): 28 s on 4 vCPUs (AMD EPYC).", "HSE06 single point (24 atoms, 36 k-points, spin-polarised): 75 s on 16 vCPUs (AMD EPYC).", "HSE06 single point, 3 runs (spin-polarised, cell with vacuum): from 2.0 min (48 atoms, 9 k-points) to 3.0 min (72 atoms, 6 k-points) on 16 vCPUs (AMD EPYC), summing to 7.0 min.", "Together these used 13 vCPU-hours.", "These runs were for 3 cuts of its faces together."]}}